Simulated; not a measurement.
{"film": "amorphous In–Ga oxide (In:Ga = 1:2)", "defect": "two H in an oxygen vacancy", "method": "Plane-wave PAW DFT in VASP 6.6.1, with the potentials In_d, Ga_d_GW, Zn, O and H, at 450 eV, in a periodic amorphous cell of about 72 metal atoms, made self-consistent at the one k-point (¼, ¼, ¼). Each run begins with a rough one in PBEsol, which in a charged cell gives a BRMIX warning, as it starts from neutral atoms. Every run is a single point at a structure that r²SCAN relaxed in our DFT code, in a cell that a learned potential had quenched. A defect's structure is a minimum from a search about one site. It needn't be the lowest there, nor its charge the stable one. The cell has one defect for about 100 O, and a uniform background cancels any charge. Its O are matched to the perfect film's by the least movement, which also names any vacant site, and a distance from the defect is from the nearest of that site and its H. r²SCAN and LAK are meta-GGAs, and HSE06 is a screened hybrid. A quadrupole coupling, as NMR sees it, is C_Q = eQV_zz/h, where V_zz is the largest principal value in size of the electric field gradient at the nucleus, with the atoms at rest and no spin. η is that tensor's asymmetry, from 0 to 1, and near 1 the sign of C_Q means little. Q is 2.85783 for ²H, −25.58 for ¹⁷O, 772 for ¹¹⁵In, 107 for ⁷¹Ga and 122 for ⁶⁷Zn, in mb (Pyykkö, Mol. Phys. 116, 1328, 2018), the last good to 8%. The cores are frozen, so their polarisation is left out. The atoms described are any H, any hydroxyl's O, the nearest metal to any H on metal and, where electrons are trapped, the nearby metal or pair of metals whose spheres gain most s electrons in r²SCAN. Beside an H, those must also match the metals that hold the electrons in our DFT code. If that leaves no O or no metal, the most changed one is added, which is that within 4 Å whose 1s level the defect moves most, up or down. In, Ga and Zn count as bonded to O within 2.65, 2.35 and 2.5 Å, and to H within 2.45, 2.2 and 2.25, and H to O within 1.3.", "film's_making": "The film is modelled by 8 cubic, periodic and stoichiometric cells of 180 atoms, with no surface and no hydrogen of their own. A learned potential cooled each from a melt, at 10 K/ps from 1,900 to 700 K, at no pressure. r²SCAN relaxed the cells to zero pressure, though a cube keeps a shear stress of about 1 GPa, and aged them: it put a vacancy (neutral, and +2) or a proton at each O, or a hydride beside each metal atom, relaxed, undid that and relaxed again, and kept any form that was over 0.04 eV lower with no O–O or metal–metal bond. A wider search can still find lower ones. A sputtered or ALD film isn't made so, and its structure may differ.", "known_errors": "Against PySCF's r²SCAN with all electrons in 11 small molecules, the gradients at In, Ga and Zn were on average 10 to 12% too small with the usual potentials, and 2 to 4% with semicore ones, which free the next s and p shells. With either they were about 4% too small at O, and 3% too large at H. In four cells of amorphous InGaZnO₄, semicore potentials raised In's by 10%, Ga's by 9% and Zn's by 4%. No value here is corrected for that. In five defects' cells with the usual potentials, a cutoff of 600 eV or four k-points moved an element's in r²SCAN by under 1% on average. No larger cell was tried, and no second code has repeated a film.", "lab_check": "Against seven measured couplings of Zn, Ga and O in crystalline oxides and hydroxides, r²SCAN's median miss was 20%, which misses our bar of 15%, LAK's 20% and HSE06's 18%. r²SCAN's were 20 to 26% too small at three Ga, 43% at the one Zn, and up to 17% too large at three O. With semicore potentials, which we tried afterwards, its median miss was 18%. We found none at In or H, or in a film.", "series": "Quadrupole couplings: pairs of H in oxygen vacancies in amorphous In–Ga oxide (In:Ga = 1:2)", "cell": {"name": "cell 1, site 165", "atoms_with_no_defect": "In24 Ga48 O108", "side_Å": 13.02, "film's_density_g/cm³": 5.82}, "charge": "+2", "hydrogen_is": "one H on metal and a hydroxyl", "metals_about_the_vacant_site_in_the_perfect_film": "InGa2", "atoms_within_4_Å_of_the_defect_or_described_below,_by_their_numbers_in_this_cell,_xyz_in_Å": "the vacant site: -0.05 0.37 -0.23; H 179: 0.00 0.00 0.00; H 180: -1.88 1.61 -2.97; O 142: -1.87 0.68 -2.66; Ga 36: -1.18 -0.46 0.97; O 119: -2.20 3.30 -3.46; In 17: 0.13 0.18 -2.30; Ga 59: 0.10 2.49 0.12; O 84: 0.50 2.11 -1.65; Ga 26: -3.83 2.64 -4.12; O 97: 0.73 1.84 1.68; Ga 60: -1.70 3.90 -1.80; O 100: -2.48 -1.04 -0.24; In 19: -3.66 0.05 -1.66; O 149: -4.59 1.67 -2.73; O 156: 1.80 -2.30 -0.04; O 147: -2.00 0.93 1.92; O 163: 1.18 -1.01 2.50; O 150: -2.58 1.63 -5.86; O 109: -1.76 2.85 -0.24; O 129: -0.28 -1.88 -2.38; O 102: 3.11 0.18 -0.07; In 1: 2.38 0.58 1.96; O 120: -1.40 -1.77 2.24; O 106: 0.33 -0.30 -4.48; O 141: 2.23 -0.14 -2.63; Ga 34: 2.89 -1.38 -1.37; In 3: -0.87 0.42 -6.10; Ga 30: 0.64 -3.26 -1.24; Ga 40: -3.06 2.15 0.97; Ga 70: 1.90 -2.62 1.83; O 172: -3.37 -1.82 -2.64; O 103: -1.20 -3.53 -0.54; O 113: -0.22 4.95 -2.11; O 76: 1.12 4.04 0.05; O 85: -4.35 1.24 0.07; O 136: -4.68 4.40 -3.46; Ga 37: -2.98 5.31 -3.98", "about_this_form": ["This form is a minimum in r²SCAN, but not in HSE06. Relaxing it in HSE06 in our DFT code led to another structure, with a move of 0.6 Å and a formation energy about 0.1 eV lower. All values here, HSE06's included, are at r²SCAN's structure."], "nuclei": [{"nucleus": "²H of atom 179", "is": "an H on metal", "neighbours_(and_how_many_O_each_metal_has)": "Ga at 1.59 Å (3 O), In at 2.31 Å (5 O); nearest O at 2.60 and 2.70 Å", "C_Q_MHz": {"r²SCAN": 0.071, "LAK": 0.074, "HSE06": 0.072}, "η": {"r²SCAN": 0.09, "LAK": 0.09, "HSE06": 0.08}}, {"nucleus": "²H of atom 180", "is": "a hydroxyl's H", "neighbours_(and_how_many_O_each_metal_has)": "nearest O at 0.977 and 1.79 Å; its O has In at 2.09 Å (5 O), In at 2.15 Å (6 O)", "C_Q_MHz": {"r²SCAN": 0.251, "LAK": 0.25, "HSE06": 0.252}, "η": {"r²SCAN": 0.09, "LAK": 0.09, "HSE06": 0.09}}, {"nucleus": "¹⁷O of atom 142", "is": "a hydroxyl's O", "neighbours_(and_how_many_O_each_metal_has)": "In at 2.09 Å (5 O), In at 2.15 Å (6 O); H at 0.977 Å", "from_the_defect_Å": 0.98, "in_the_perfect_film": "Ga at 1.94 Å (5 O), In at 2.12 Å (6 O), In at 2.13 Å (6 O)", "moved_from_there_Å": 0.49, "in_the_perfect_film_in_r²SCAN": {"C_Q_MHz": 5.14, "η": 0.73}, "C_Q_MHz": {"r²SCAN": 6.2, "LAK": 5.93, "HSE06": 6.43}, "η": {"r²SCAN": 0.78, "LAK": 0.93, "HSE06": 0.73}}, {"nucleus": "⁷¹Ga of atom 36", "is": "the nearest metal to an H on metal", "neighbours": "O at 1.83, 1.87 and 1.88 Å; H at 1.59 Å; nearest metal In at 2.86 Å", "from_the_defect_Å": 1.59, "in_the_perfect_film": "O at 1.84, 1.84, 1.86 and 1.87 Å; nearest metal In at 2.88 Å", "moved_from_there_Å": 0.09, "in_the_perfect_film_in_r²SCAN": {"C_Q_MHz": -19.1, "η": 0.75}, "C_Q_MHz": {"r²SCAN": -19.6, "LAK": -19.6, "HSE06": -20.1}, "η": {"r²SCAN": 0.44, "LAK": 0.43, "HSE06": 0.45}}], "other_atoms_within_4_Å": {"columns": "the atom (and its neighbours), its distance from the defect in Å, C_Q in MHz in the perfect film in r²SCAN, the same here in r²SCAN, LAK and HSE06, and η here in r²SCAN", "rows": ["O 119 (Ga3) 1.79 3.96 -4.29 -4.04 -4.47 0.73", "In 17 (5 O and 1 H, was 6 O) 2.08 156 379 374 396 0.16", "Ga 59 (4 O, was 5 O) 2.16 23.8 -23.4 -23.6 -24.3 0.71", "O 84 (In2Ga, was In2Ga2) 2.31 1.72 5.14 4.82 5.37 0.23", "Ga 26 (4 O, was 5 O) 2.49 13.4 28.9 29.1 29.9 0.86", "O 97 (InGa2) 2.54 6.27 5.91 5.59 6.09 0.39", "Ga 60 (4 O, was 5 O) 2.58 -16.4 15.9 16.0 16.5 0.29", "O 100 (In2Ga) 2.70 4.16 4.81 4.52 5.02 0.35", "In 19 (6 O) 2.70 155 -157 -157 -167 0.72", "O 149 (InGa2) 2.72 -4.42 5.18 4.73 5.45 0.61", "O 156 (Ga3) 2.92 6.46 6.48 6.13 6.67 0.17", "O 147 (Ga3) 2.92 6.04 6.17 5.84 6.38 0.25", "O 163 (InGa2) 2.94 4.49 4.42 4.17 4.59 0.69", "O 150 (In3, was In3Ga) 2.98 -1.73 -2.39 -2.18 -2.55 0.47", "O 109 (Ga3) 3.00 6.12 6.68 6.31 6.87 0.29", "O 129 (InGa3) 3.05 -1.60 2.37 2.24 2.47 0.28", "O 102 (InGa2) 3.11 6.17 6.07 5.65 6.32 0.10", "In 1 (5 O) 3.14 -171 -213 -211 -225 0.06", "O 120 (InGa2) 3.17 -5.67 -5.42 -5.21 -5.59 0.63", "O 106 (In2Ga2) 3.29 -1.61 -1.66 -1.57 -1.71 0.86", "O 141 (InGa2) 3.35 4.37 4.58 4.33 4.76 0.74", "Ga 34 (5 O) 3.48 9.8 -10.4 -10.5 -10.8 0.79", "In 3 (5 O) 3.50 148 -158 -155 -168 0.89", "Ga 30 (5 O) 3.54 17.6 14.3 14.3 15.0 0.55", "Ga 40 (4 O) 3.70 -11.4 -12.5 -12.5 -13.1 0.70", "Ga 70 (5 O) 3.72 14.4 10.9 11.0 11.3 0.70", "O 172 (In2Ga) 3.75 4.61 5.01 4.58 5.30 0.72", "O 103 (InGa2, was In2Ga2) 3.77 3.68 4.32 4.14 4.48 0.46", "O 113 (In2Ga, was In2Ga2) 3.84 2.77 6.33 5.97 6.53 0.31", "O 76 (InGa3) 3.86 4.83 4.41 4.22 4.53 0.46", "O 85 (In2Ga) 3.93 6.50 6.05 5.58 6.31 0.62", "O 136 (In2Ga2, was In2Ga) 3.99 5.22 3.15 2.96 3.30 0.43", "Ga 37 (6 O, was 5 O) 4.00 14.0 -8.7 -8.9 -9.2 0.85"]}, "run_times": ["r²SCAN ground state, with core levels and field gradients, in VASP, 2 runs (180 to 181 atoms): 533 to 679 s each on 16 vCPUs (AMD EPYC).", "LAK ground state, with core levels and field gradients, in VASP (181 atoms): 942 s on 16 vCPUs (AMD EPYC).", "HSE06 ground state, with core levels and field gradients, in VASP (181 atoms): 3,343 s on 16 vCPUs (Intel Xeon)."]}